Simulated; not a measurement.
{"formula": "C4H7N8NaO3", "space_group": "P-1", "property": "infrared spectrum", "method": {"name": "r²SCAN+rVV10, from the harmonic vibrations at Γ and the Born charges, with the response to a field in r²SCAN", "program": "dft", "known_error": "In our tests of r²SCAN on 200 measured infrared and Raman lines of 41 crystals, half of the frequencies were within 1.6% and nine in ten within 7%, soft ones worst, but no intensity was compared with a measurement."}, "notes": ["By symmetry, the optical modes are 69Ag, seen in Raman spectra alone; and 66Au, seen in infrared spectra alone.", "Only a few kinds of bond are examined in naming a mode's motion, so it may also stretch others.", "The lines are at their harmonic, transverse frequencies. Stability away from Γ wasn't calculated. Intensities are areas, averaged over directions and for a mole of the formula as it's written. A relative one has the largest as 100, and is null where symmetry forbids the line. Only the main shares of the kinetic energy are given.", "Harmonic stretches of bonds to H lie several per cent above the real ones.", "The remaining notes are on the crystal's structure and ground state.", "The gap in r²SCAN+rVV10 is typically 20 to 30% too narrow, by our tests."], "caution": "Some of these results are doubtful; see the notes after them.", "structure": {"cell": {"a": 6.288, "b": 7.208, "c": 10.419, "alpha": 109.17, "beta": 101.6, "gamma": 94.66}, "sites": [["Na", "2i", 0.0627, 0.1878, 0.438], ["C", "2i", 0.1807, 0.7347, 0.8356], ["C", "2i", 0.1904, 0.9535, 0.8798], ["C", "2i", 0.2152, 0.6046, 0.9089], ["C", "2i", 0.2837, 0.6306, 0.055], ["O", "2i", 0.1288, 0.0288, 0.7886], ["O", "2i", 0.2497, 0.9505, 0.5161], ["O", "2i", 0.3859, 0.2798, 0.3811], ["N", "2i", 0.1106, 0.4353, 0.681], ["N", "2i", 0.1176, 0.6225, 0.6969], ["N", "2i", 0.168, 0.4224, 0.8081], ["N", "2i", 0.2625, 0.0605, 0.0144], ["N", "2i", 0.2888, 0.4797, 0.1035], ["N", "2i", 0.3512, 0.805, 0.1599], ["N", "2i", 0.3607, 0.5642, 0.241], ["N", "2i", 0.398, 0.759, 0.2747], ["H", "2i", 0.1654, 0.2811, 0.8162], ["H", "2i", 0.2648, 0.2114, 0.0447], ["H", "2i", 0.3096, 0.892, 0.4347], ["H", "2i", 0.3091, -0.0032, 0.0881], ["H", "2i", 0.3938, 0.391, 0.3472], ["H", "2i", 0.3689, 0.0471, 0.5878], ["H", "2i", 0.5355, 0.2569, 0.4044]], "relaxed_in": "r²SCAN+rVV10", "starting_structure": "a measured one from the Crystallography Open Database"}, "values": {"infrared_active_lines": 66, "strongest_line_cm-1": 2909, "its_intensity_km_per_mol": 3108, "total_intensity_km_per_mol": 16102, "highest_polar_longitudinal_frequency_cm-1": 3771, "lines": [{"frequency_cm-1": 52, "symmetry": "Ag", "relative_intensity": null, "raman_active": true, "kinetic_energy": "N 59%, C 23%", "motion": "shifts C₄H₃ON₈ groups"}, {"frequency_cm-1": 65, "symmetry": "Ag", "relative_intensity": null, "raman_active": true, "kinetic_energy": "N 69%", "motion": "turns C₄H₃ON₈ groups"}, {"frequency_cm-1": 70, "symmetry": "Au", "relative_intensity": 0, "raman_active": false, "kinetic_energy": "O 63%, N 20%", "motion": "shifts H₂O groups"}, {"frequency_cm-1": 75, "symmetry": "Au", "relative_intensity": 0, "raman_active": false, "kinetic_energy": "O 45%, N 34%"}, {"frequency_cm-1": 85, "symmetry": "Ag", "relative_intensity": null, "raman_active": true, "kinetic_energy": "N 67%"}, {"frequency_cm-1": 89, "symmetry": "Au", "relative_intensity": 0, "raman_active": false, "kinetic_energy": "N 59%, O 16%"}, {"frequency_cm-1": 92, "symmetry": "Ag", "relative_intensity": null, "raman_active": true, "kinetic_energy": "N 60%, O 19%"}, {"frequency_cm-1": 98, "symmetry": "Ag", "relative_intensity": null, "raman_active": true, "kinetic_energy": "O 69%", "motion": "shifts H₂O groups"}, {"frequency_cm-1": 106, "symmetry": "Ag", "relative_intensity": null, "raman_active": true, "kinetic_energy": "O 56%, N 21%, Na 18%"}, {"frequency_cm-1": 114, "symmetry": "Au", "relative_intensity": 0, "raman_active": false, "kinetic_energy": "N 56%, O 26%"}, {"frequency_cm-1": 116, "symmetry": "Au", "relative_intensity": 0, "raman_active": false, "kinetic_energy": "N 55%, O 22%, Na 18%"}, {"frequency_cm-1": 123, "symmetry": "Au", "relative_intensity": 0, "raman_active": false, "kinetic_energy": "N 47%, O 34%"}, {"frequency_cm-1": 124, "symmetry": "Ag", "relative_intensity": null, "raman_active": true, "kinetic_energy": "N 41%, O 36%"}, {"frequency_cm-1": 126, "symmetry": "Ag", "relative_intensity": null, "raman_active": true, "kinetic_energy": "N 46%, O 34%"}, {"frequency_cm-1": 132, "symmetry": "Au", "relative_intensity": 0, "raman_active": false, "kinetic_energy": "N 51%, O 37%", "motion": "turns C₄H₃ON₈ groups"}, {"frequency_cm-1": 148, "symmetry": "Au", "relative_intensity": 0, "raman_active": false, "kinetic_energy": "N 48%, O 44%", "motion": "bends C₄H₃ON₈ groups"}, {"frequency_cm-1": 150, "symmetry": "Ag", "relative_intensity": null, "raman_active": true, "kinetic_energy": "O 78%", "motion": "shifts H₂O groups"}, {"frequency_cm-1": 154, "symmetry": "Au", "relative_intensity": 0, "raman_active": false, "kinetic_energy": "O 62%, N 18%", "motion": "shifts H₂O groups"}, {"frequency_cm-1": 155, "symmetry": "Ag", "relative_intensity": null, "raman_active": true, "kinetic_energy": "O 58%, Na 17%", "motion": "shifts H₂O groups"}, {"frequency_cm-1": 169, "symmetry": "Ag", "relative_intensity": null, "raman_active": true, "kinetic_energy": "N 66%, O 23%", "motion": "turns C₄H₃ON₈ groups"}, {"frequency_cm-1": 178, "symmetry": "Ag", "relative_intensity": null, "raman_active": true, "kinetic_energy": "Na 41%, N 32%, O 18%"}, {"frequency_cm-1": 186, "symmetry": "Au", "relative_intensity": 0, "raman_active": false, "kinetic_energy": "N 52%, C 28%, O 17%", "motion": "bends C₄H₃ON₈ groups"}, {"frequency_cm-1": 188, "symmetry": "Ag", "relative_intensity": null, "raman_active": true, "kinetic_energy": "N 49%, C 22%, O 17%", "motion": "bends C₄H₃ON₈ groups"}, {"frequency_cm-1": 193, "symmetry": "Au", "relative_intensity": 2, "raman_active": false, "kinetic_energy": "Na 41%, N 35%"}, {"frequency_cm-1": 196, "symmetry": "Ag", "relative_intensity": null, "raman_active": true, "kinetic_energy": "N 68%, C 18%", "motion": "bends C₄H₃ON₈ groups"}, {"frequency_cm-1": 207, "symmetry": "Ag", "relative_intensity": null, "raman_active": true, "kinetic_energy": "O 49%, N 27%"}, {"frequency_cm-1": 211, "symmetry": "Au", "relative_intensity": 0, "raman_active": false, "kinetic_energy": "N 46%, Na 26%", "motion": "bends C₄H₃ON₈ groups"}, {"frequency_cm-1": 214, "symmetry": "Ag", "relative_intensity": null, "raman_active": true, "kinetic_energy": "N 44%, O 21%, Na 19%", "motion": "bends C₄H₃ON₈ groups"}, {"frequency_cm-1": 221, "symmetry": "Au", "relative_intensity": 0, "raman_active": false, "kinetic_energy": "O 81%", "motion": "shifts H₂O groups"}, {"frequency_cm-1": 229, "symmetry": "Ag", "relative_intensity": null, "raman_active": true, "kinetic_energy": "Na 67%"}, {"frequency_cm-1": 232, "symmetry": "Au", "relative_intensity": 2, "raman_active": false, "kinetic_energy": "O 49%, Na 39%"}, {"frequency_cm-1": 238, "symmetry": "Au", "relative_intensity": 1, "raman_active": false, "kinetic_energy": "O 42%, Na 33%, N 16%"}, {"frequency_cm-1": 252, "symmetry": "Ag", "relative_intensity": null, "raman_active": true, "kinetic_energy": "O 63%, Na 22%", "motion": "shifts H₂O groups"}, {"frequency_cm-1": 255, "symmetry": "Au", "relative_intensity": 0, "raman_active": false, "kinetic_energy": "N 54%, C 28%", "motion": "bends C₄H₃ON₈ groups"}, {"frequency_cm-1": 258, "symmetry": "Ag", "relative_intensity": null, "raman_active": true, "kinetic_energy": "N 54%, C 33%", "motion": "bends C₄H₃ON₈ groups"}, {"frequency_cm-1": 280, "symmetry": "Au", "relative_intensity": 1, "raman_active": false, "kinetic_energy": "Na 47%, O 41%"}, {"frequency_cm-1": 292, "symmetry": "Ag", "relative_intensity": null, "raman_active": true, "kinetic_energy": "O 47%, N 20%, Na 19%"}, {"frequency_cm-1": 297, "symmetry": "Au", "relative_intensity": 2, "raman_active": false, "kinetic_energy": "N 56%, O 23%", "motion": "bends C₄H₃ON₈ groups"}, {"frequency_cm-1": 299, "symmetry": "Ag", "relative_intensity": null, "raman_active": true, "kinetic_energy": "N 38%, O 33%", "motion": "bends C₄H₃ON₈ groups"}, {"frequency_cm-1": 354, "symmetry": "Ag", "relative_intensity": null, "raman_active": true, "kinetic_energy": "H 88%", "motion": "turns H₂O groups"}, {"frequency_cm-1": 356, "symmetry": "Au", "relative_intensity": 9, "raman_active": false, "kinetic_energy": "H 86%", "motion": "turns H₂O groups"}, {"frequency_cm-1": 372, "symmetry": "Ag", "relative_intensity": null, "raman_active": true, "kinetic_energy": "N 47%, O 28%, C 19%", "motion": "bends C₄H₃ON₈ groups"}, {"frequency_cm-1": 373, "symmetry": "Au", "relative_intensity": 0, "raman_active": false, "kinetic_energy": "N 44%, O 28%, C 19%", "motion": "bends C₄H₃ON₈ groups"}, {"frequency_cm-1": 392, "symmetry": "Ag", "relative_intensity": null, "raman_active": true, "kinetic_energy": "N 55%, C 42%", "motion": "bends C₄H₃ON₈ groups"}, {"frequency_cm-1": 404, "symmetry": "Au", "relative_intensity": 1, "raman_active": false, "kinetic_energy": "N 51%, C 40%", "motion": "bends C₄H₃ON₈ groups"}, {"frequency_cm-1": 418, "symmetry": "Ag", "relative_intensity": null, "raman_active": true, "kinetic_energy": "N 66%, O 16%", "motion": "bends C₄H₃ON₈ groups"}, {"frequency_cm-1": 418, "symmetry": "Au", "relative_intensity": 0, "raman_active": false, "kinetic_energy": "N 65%, O 16%", "motion": "bends C₄H₃ON₈ groups"}, {"frequency_cm-1": 465, "symmetry": "Au", "relative_intensity": 15, "raman_active": false, "kinetic_energy": "H 88%", "motion": "turns H₂O groups"}, {"frequency_cm-1": 498, "symmetry": "Ag", "relative_intensity": null, "raman_active": true, "kinetic_energy": "N 65%", "motion": "bends C₄H₃ON₈ groups"}, {"frequency_cm-1": 499, "symmetry": "Au", "relative_intensity": 0, "raman_active": false, "kinetic_energy": "N 69%", "motion": "bends C₄H₃ON₈ groups"}, {"frequency_cm-1": 504, "symmetry": "Ag", "relative_intensity": null, "raman_active": true, "kinetic_energy": "H 87%", "motion": "turns H₂O groups"}, {"frequency_cm-1": 565, "symmetry": "Ag", "relative_intensity": null, "raman_active": true, "kinetic_energy": "H 97%", "motion": "turns H₂O groups"}, {"frequency_cm-1": 620, "symmetry": "Au", "relative_intensity": 5, "raman_active": false, "kinetic_energy": "N 48%, C 31%", "motion": "bends C₄H₃ON₈ groups"}, {"frequency_cm-1": 621, "symmetry": "Ag", "relative_intensity": null, "raman_active": true, "kinetic_energy": "N 49%, C 31%", "motion": "bends C₄H₃ON₈ groups"}, {"frequency_cm-1": 658, "symmetry": "Ag", "relative_intensity": null, "raman_active": true, "kinetic_energy": "H 91%", "motion": "turns H₂O groups"}, {"frequency_cm-1": 659, "symmetry": "Au", "relative_intensity": 5, "raman_active": false, "kinetic_energy": "H 93%", "motion": "turns H₂O groups"}, {"frequency_cm-1": 667, "symmetry": "Au", "relative_intensity": 2, "raman_active": false, "kinetic_energy": "C 62%, N 24%", "motion": "bends C₄H₃ON₈ groups"}, {"frequency_cm-1": 669, "symmetry": "Au", "relative_intensity": 8, "raman_active": false, "kinetic_energy": "H 95%", "motion": "turns H₂O groups"}, {"frequency_cm-1": 678, "symmetry": "Ag", "relative_intensity": null, "raman_active": true, "kinetic_energy": "C 67%, N 22%", "motion": "bends C₄H₃ON₈ groups"}, {"frequency_cm-1": 706, "symmetry": "Au", "relative_intensity": 0, "raman_active": false, "kinetic_energy": "N 84%", "motion": "bends C₄H₃ON₈ groups"}, {"frequency_cm-1": 706, "symmetry": "Ag", "relative_intensity": null, "raman_active": true, "kinetic_energy": "N 85%", "motion": "bends C₄H₃ON₈ groups"}, {"frequency_cm-1": 717, "symmetry": "Ag", "relative_intensity": null, "raman_active": true, "kinetic_energy": "H 92%", "motion": "turns H₂O groups"}, {"frequency_cm-1": 739, "symmetry": "Au", "relative_intensity": 0, "raman_active": false, "kinetic_energy": "N 29%, C 27%, O 22%", "motion": "bends C₄H₃ON₈ groups"}, {"frequency_cm-1": 740, "symmetry": "Ag", "relative_intensity": null, "raman_active": true, "kinetic_energy": "N 28%, C 27%, O 22%", "motion": "bends C₄H₃ON₈ groups"}, {"frequency_cm-1": 745, "symmetry": "Au", "relative_intensity": 1, "raman_active": false, "kinetic_energy": "N 63%, H 33%", "motion": "bends C₄H₃ON₈ groups"}, {"frequency_cm-1": 748, "symmetry": "Ag", "relative_intensity": null, "raman_active": true, "kinetic_energy": "N 96%", "motion": "bends C₄H₃ON₈ groups"}, {"frequency_cm-1": 751, "symmetry": "Au", "relative_intensity": 6, "raman_active": false, "kinetic_energy": "H 54%, C 25%, N 21%", "motion": "bends C₄H₃ON₈ groups"}, {"frequency_cm-1": 756, "symmetry": "Au", "relative_intensity": 1, "raman_active": false, "kinetic_energy": "H 63%, N 30%", "motion": "turns H₂O groups"}, {"frequency_cm-1": 764, "symmetry": "Ag", "relative_intensity": null, "raman_active": true, "kinetic_energy": "C 54%, N 31%", "motion": "bends C₄H₃ON₈ groups"}, {"frequency_cm-1": 768, "symmetry": "Au", "relative_intensity": 0, "raman_active": false, "kinetic_energy": "C 53%, N 30%, H 16%", "motion": "bends C₄H₃ON₈ groups"}, {"frequency_cm-1": 781, "symmetry": "Au", "relative_intensity": 4, "raman_active": false, "kinetic_energy": "H 89%", "motion": "turns H₂O groups"}, {"frequency_cm-1": 790, "symmetry": "Ag", "relative_intensity": null, "raman_active": true, "kinetic_energy": "H 73%, C 19%"}, {"frequency_cm-1": 794, "symmetry": "Ag", "relative_intensity": null, "raman_active": true, "kinetic_energy": "H 61%, C 29%", "motion": "bends C₄H₃ON₈ groups"}, {"frequency_cm-1": 806, "symmetry": "Ag", "relative_intensity": null, "raman_active": true, "kinetic_energy": "C 45%, H 41%", "motion": "bends C₄H₃ON₈ groups"}, {"frequency_cm-1": 813, "symmetry": "Au", "relative_intensity": 2, "raman_active": false, "kinetic_energy": "C 65%, H 25%", "motion": "bends C₄H₃ON₈ groups"}, {"frequency_cm-1": 870, "symmetry": "Ag", "relative_intensity": null, "raman_active": true, "kinetic_energy": "H 90%", "motion": "bends C₄H₃ON₈ groups"}, {"frequency_cm-1": 888, "symmetry": "Au", "relative_intensity": 0, "raman_active": false, "kinetic_energy": "H 89%", "motion": "bends C₄H₃ON₈ groups"}, {"frequency_cm-1": 972, "symmetry": "Ag", "relative_intensity": null, "raman_active": true, "kinetic_energy": "H 91%", "motion": "bends C₄H₃ON₈ groups"}, {"frequency_cm-1": 972, "symmetry": "Au", "relative_intensity": 6, "raman_active": false, "kinetic_energy": "H 90%", "motion": "bends C₄H₃ON₈ groups"}, {"frequency_cm-1": 1016, "symmetry": "Ag", "relative_intensity": null, "raman_active": true, "kinetic_energy": "N 75%, C 18%", "motion": "bends C₄H₃ON₈ groups"}, {"frequency_cm-1": 1017, "symmetry": "Au", "relative_intensity": 4, "raman_active": false, "kinetic_energy": "N 76%, C 16%", "motion": "bends C₄H₃ON₈ groups"}, {"frequency_cm-1": 1046, "symmetry": "Ag", "relative_intensity": null, "raman_active": true, "kinetic_energy": "N 63%, C 34%", "motion": "bends C₄H₃ON₈ groups"}, {"frequency_cm-1": 1051, "symmetry": "Au", "relative_intensity": 1, "raman_active": false, "kinetic_energy": "N 62%, C 35%", "motion": "bends C₄H₃ON₈ groups"}, {"frequency_cm-1": 1089, "symmetry": "Au", "relative_intensity": 0, "raman_active": false, "kinetic_energy": "N 92%", "motion": "bends C₄H₃ON₈ groups"}, {"frequency_cm-1": 1090, "symmetry": "Ag", "relative_intensity": null, "raman_active": true, "kinetic_energy": "N 92%", "motion": "bends C₄H₃ON₈ groups"}, {"frequency_cm-1": 1110, "symmetry": "Au", "relative_intensity": 0, "raman_active": false, "kinetic_energy": "N 98%", "motion": "stretches N–N antisymmetrically"}, {"frequency_cm-1": 1110, "symmetry": "Ag", "relative_intensity": null, "raman_active": true, "kinetic_energy": "N 98%", "motion": "stretches N–N antisymmetrically"}, {"frequency_cm-1": 1133, "symmetry": "Ag", "relative_intensity": null, "raman_active": true, "kinetic_energy": "N 89%", "motion": "stretches N–N"}, {"frequency_cm-1": 1137, "symmetry": "Au", "relative_intensity": 0, "raman_active": false, "kinetic_energy": "N 89%", "motion": "stretches N–N"}, {"frequency_cm-1": 1143, "symmetry": "Au", "relative_intensity": 0, "raman_active": false, "kinetic_energy": "N 68%, C 28%"}, {"frequency_cm-1": 1146, "symmetry": "Ag", "relative_intensity": null, "raman_active": true, "kinetic_energy": "N 69%, C 27%"}, {"frequency_cm-1": 1181, "symmetry": "Ag", "relative_intensity": null, "raman_active": true, "kinetic_energy": "N 51%, H 34%"}, {"frequency_cm-1": 1181, "symmetry": "Au", "relative_intensity": 0, "raman_active": false, "kinetic_energy": "N 52%, H 34%"}, {"frequency_cm-1": 1200, "symmetry": "Au", "relative_intensity": 3, "raman_active": false, "kinetic_energy": "N 68%, H 21%"}, {"frequency_cm-1": 1201, "symmetry": "Ag", "relative_intensity": null, "raman_active": true, "kinetic_energy": "N 68%, H 21%"}, {"frequency_cm-1": 1236, "symmetry": "Ag", "relative_intensity": null, "raman_active": true, "kinetic_energy": "N 76%, C 18%", "motion": "stretches N–N symmetrically"}, {"frequency_cm-1": 1238, "symmetry": "Au", "relative_intensity": 0, "raman_active": false, "kinetic_energy": "N 78%, C 17%", "motion": "stretches N–N symmetrically"}, {"frequency_cm-1": 1257, "symmetry": "Au", "relative_intensity": 1, "raman_active": false, "kinetic_energy": "N 66%, C 29%"}, {"frequency_cm-1": 1258, "symmetry": "Ag", "relative_intensity": null, "raman_active": true, "kinetic_energy": "N 67%, C 28%"}, {"frequency_cm-1": 1295, "symmetry": "Au", "relative_intensity": 2, "raman_active": false, "kinetic_energy": "N 75%, C 17%", "motion": "stretches N–N"}, {"frequency_cm-1": 1299, "symmetry": "Ag", "relative_intensity": null, "raman_active": true, "kinetic_energy": "N 77%, C 16%", "motion": "stretches N–N"}, {"frequency_cm-1": 1338, "symmetry": "Ag", "relative_intensity": null, "raman_active": true, "kinetic_energy": "C 57%, N 32%", "motion": "stretches C–N"}, {"frequency_cm-1": 1339, "symmetry": "Au", "relative_intensity": 0, "raman_active": false, "kinetic_energy": "C 58%, N 32%", "motion": "stretches C–N"}, {"frequency_cm-1": 1369, "symmetry": "Ag", "relative_intensity": null, "raman_active": true, "kinetic_energy": "C 62%, N 30%", "motion": "stretches C–N antisymmetrically"}, {"frequency_cm-1": 1371, "symmetry": "Au", "relative_intensity": 0, "raman_active": false, "kinetic_energy": "C 63%, N 29%", "motion": "stretches C–N antisymmetrically"}, {"frequency_cm-1": 1441, "symmetry": "Au", "relative_intensity": 10, "raman_active": false, "kinetic_energy": "C 61%, N 26%", "motion": "stretches C–N antisymmetrically"}, {"frequency_cm-1": 1444, "symmetry": "Ag", "relative_intensity": null, "raman_active": true, "kinetic_energy": "C 61%, N 26%", "motion": "stretches C–N antisymmetrically"}, {"frequency_cm-1": 1506, "symmetry": "Au", "relative_intensity": 2, "raman_active": false, "kinetic_energy": "C 70%, H 16%"}, {"frequency_cm-1": 1509, "symmetry": "Ag", "relative_intensity": null, "raman_active": true, "kinetic_energy": "C 71%, H 15%"}, {"frequency_cm-1": 1540, "symmetry": "Ag", "relative_intensity": null, "raman_active": true, "kinetic_energy": "C 43%, H 38%, N 18%"}, {"frequency_cm-1": 1541, "symmetry": "Au", "relative_intensity": 5, "raman_active": false, "kinetic_energy": "C 44%, H 37%, N 18%"}, {"frequency_cm-1": 1597, "symmetry": "Au", "relative_intensity": 13, "raman_active": false, "kinetic_energy": "H 43%, C 43%"}, {"frequency_cm-1": 1604, "symmetry": "Ag", "relative_intensity": null, "raman_active": true, "kinetic_energy": "C 61%, H 23%"}, {"frequency_cm-1": 1606, "symmetry": "Au", "relative_intensity": 6, "raman_active": false, "kinetic_energy": "H 72%, C 18%", "motion": "bends H₂O groups"}, {"frequency_cm-1": 1645, "symmetry": "Ag", "relative_intensity": null, "raman_active": true, "kinetic_energy": "H 85%", "motion": "bends H₂O groups"}, {"frequency_cm-1": 1646, "symmetry": "Au", "relative_intensity": 4, "raman_active": false, "kinetic_energy": "C 61%, H 27%"}, {"frequency_cm-1": 1647, "symmetry": "Ag", "relative_intensity": null, "raman_active": true, "kinetic_energy": "C 56%, H 33%"}, {"frequency_cm-1": 1650, "symmetry": "Au", "relative_intensity": 5, "raman_active": false, "kinetic_energy": "H 91%", "motion": "bends H₂O groups"}, {"frequency_cm-1": 1700, "symmetry": "Ag", "relative_intensity": null, "raman_active": true, "kinetic_energy": "H 62%, C 18%, N 17%"}, {"frequency_cm-1": 1703, "symmetry": "Au", "relative_intensity": 6, "raman_active": false, "kinetic_energy": "H 59%, C 20%, N 18%", "motion": "bends C₄H₃ON₈ groups"}, {"frequency_cm-1": 1710, "symmetry": "Ag", "relative_intensity": null, "raman_active": true, "kinetic_energy": "H 90%", "motion": "bends H₂O groups"}, {"frequency_cm-1": 2909, "symmetry": "Au", "relative_intensity": 100, "raman_active": false, "kinetic_energy": "H 90%", "motion": "stretches N–H"}, {"frequency_cm-1": 2911, "symmetry": "Ag", "relative_intensity": null, "raman_active": true, "kinetic_energy": "H 90%", "motion": "stretches N–H"}, {"frequency_cm-1": 3184, "symmetry": "Au", "relative_intensity": 39, "raman_active": false, "kinetic_energy": "H 95%", "motion": "stretches N–H symmetrically"}, {"frequency_cm-1": 3188, "symmetry": "Ag", "relative_intensity": null, "raman_active": true, "kinetic_energy": "H 96%", "motion": "stretches N–H symmetrically"}, {"frequency_cm-1": 3269, "symmetry": "Ag", "relative_intensity": null, "raman_active": true, "kinetic_energy": "H 89%", "motion": "stretches N–H antisymmetrically"}, {"frequency_cm-1": 3270, "symmetry": "Au", "relative_intensity": 76, "raman_active": false, "kinetic_energy": "H 89%", "motion": "stretches N–H antisymmetrically"}, {"frequency_cm-1": 3424, "symmetry": "Au", "relative_intensity": 21, "raman_active": false, "kinetic_energy": "H 96%", "motion": "stretches O–H symmetrically"}, {"frequency_cm-1": 3441, "symmetry": "Ag", "relative_intensity": null, "raman_active": true, "kinetic_energy": "H 93%", "motion": "stretches O–H"}, {"frequency_cm-1": 3480, "symmetry": "Ag", "relative_intensity": null, "raman_active": true, "kinetic_energy": "H 94%", "motion": "stretches O–H"}, {"frequency_cm-1": 3481, "symmetry": "Au", "relative_intensity": 40, "raman_active": false, "kinetic_energy": "H 95%", "motion": "stretches O–H"}, {"frequency_cm-1": 3508, "symmetry": "Ag", "relative_intensity": null, "raman_active": true, "kinetic_energy": "H 95%", "motion": "stretches O–H"}, {"frequency_cm-1": 3540, "symmetry": "Au", "relative_intensity": 86, "raman_active": false, "kinetic_energy": "H 93%", "motion": "stretches O–H antisymmetrically"}, {"frequency_cm-1": 3766, "symmetry": "Au", "relative_intensity": 10, "raman_active": false, "kinetic_energy": "H 94%", "motion": "stretches O–H"}, {"frequency_cm-1": 3767, "symmetry": "Ag", "relative_intensity": null, "raman_active": true, "kinetic_energy": "H 94%", "motion": "stretches O–H"}]}, "ground_state": {"method": "r²SCAN+rVV10", "program": "dft", "energy_above_hull_meV_per_atom": 183, "magnetic_order": "none"}, "notes_on_the_results": {"notes": ["The second strongest line, at 3540 cm⁻¹, is 86% as strong as the strongest, so a small error could make them change places.", "The Born charges, as means over directions and each element's atoms, are 1.21 for Na, 0.49 for C, −1.21 for O, −0.49 for N and 0.63 for H. A line's dipole needn't follow from the mean Born charges, since their principal values run from −0.65 to 2.64 for C, from −2.59 to −0.58 for O, from −1.68 to 0.26 for N and from 0.10 to 1.85 for H.", "The remaining notes are on the crystal's structure and ground state.", "The crystal's relaxation moved far from the starting structure.", "Its volume ends 9% smaller and its cell's a ends 7% shorter than in the measured structure from which it began. The calculation leaves out thermal and zero-point expansion."]}, "run_times": {"this_property": ["r²SCAN+rVV10 finite-difference Γ-point phonons with their ground state (46 atoms, 24 k-points): 18 min on 16 vCPUs (Intel Xeon).", "r²SCAN DFPT permittivity and Born charges with their ground state (46 atoms, 24 k-points, further k-points of its own for the field's response): 32 s on 16 vCPUs (Intel Xeon).", "Together these used 5.0 vCPU-hours."]}}